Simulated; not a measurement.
{"film": "amorphous In–Ga–Zn oxide (In:Ga:Zn = 1:4:1)", "defect": "one added H", "method": "Plane-wave PAW DFT in VASP 6.6.1, with the potentials In_d, Ga_d_GW, Zn, O and H, at 450 eV, in a periodic amorphous cell of about 72 metal atoms, made self-consistent at the one k-point (¼, ¼, ¼). Each run begins with a rough one in PBEsol, which in a charged cell gives a BRMIX warning, as it starts from neutral atoms. Every run is a single point at a structure that r²SCAN relaxed in our DFT code, in a cell that a learned potential had quenched. A defect's structure is a minimum from a search about one site. It needn't be the lowest there, nor its charge the stable one. The cell has one defect for about 100 O, and a uniform background cancels any charge. Its O are matched to the perfect film's by the least movement, which also names any vacant site, and a distance from the defect is from the nearest of that site and its H. r²SCAN and LAK are meta-GGAs, and HSE06 is a screened hybrid. A quadrupole coupling, as NMR sees it, is C_Q = eQV_zz/h, where V_zz is the largest principal value in size of the electric field gradient at the nucleus, with the atoms at rest and no spin. η is that tensor's asymmetry, from 0 to 1, and near 1 the sign of C_Q means little. Q is 2.85783 for ²H, −25.58 for ¹⁷O, 772 for ¹¹⁵In, 107 for ⁷¹Ga and 122 for ⁶⁷Zn, in mb (Pyykkö, Mol. Phys. 116, 1328, 2018), the last good to 8%. The cores are frozen, so their polarisation is left out. The atoms described are any H, any hydroxyl's O, the nearest metal to any H on metal and, where electrons are trapped, the nearby metal or pair of metals whose spheres gain most s electrons in r²SCAN. Beside an H, those must also match the metals that hold the electrons in our DFT code. If that leaves no O or no metal, the most changed one is added, which is that within 4 Å whose 1s level the defect moves most, up or down. In, Ga and Zn count as bonded to O within 2.65, 2.35 and 2.5 Å, and to H within 2.45, 2.2 and 2.25, and H to O within 1.3.", "film's_making": "The film is modelled by 8 cubic, periodic and stoichiometric cells of 174 atoms, with no surface and no hydrogen of their own. A learned potential cooled each from a melt, at 10 K/ps from 1,900 to 700 K, at no pressure. r²SCAN relaxed the cells to zero pressure, though a cube keeps a shear stress of about 1 GPa, and aged them: it put a vacancy (neutral, and +2) or a proton at each O, or a hydride beside each metal atom, relaxed, undid that and relaxed again, and kept any form that was over 0.04 eV lower with no O–O or metal–metal bond. A wider search can still find lower ones. A sputtered or ALD film isn't made so, and its structure may differ.", "known_errors": "Against PySCF's r²SCAN with all electrons in 11 small molecules, the gradients at In, Ga and Zn were on average 10 to 12% too small with the usual potentials, and 2 to 4% with semicore ones, which free the next s and p shells. With either they were about 4% too small at O, and 3% too large at H. In four cells of amorphous InGaZnO₄, semicore potentials raised In's by 10%, Ga's by 9% and Zn's by 4%. No value here is corrected for that. In five defects' cells with the usual potentials, a cutoff of 600 eV or four k-points moved an element's in r²SCAN by under 1% on average. No larger cell was tried, and no second code has repeated a film.", "lab_check": "Against seven measured couplings of Zn, Ga and O in crystalline oxides and hydroxides, r²SCAN's median miss was 20%, which misses our bar of 15%, LAK's 20% and HSE06's 18%. r²SCAN's were 20 to 26% too small at three Ga, 43% at the one Zn, and up to 17% too large at three O. With semicore potentials, which we tried afterwards, its median miss was 18%. We found none at In or H, or in a film.", "series": "Quadrupole couplings: added H atoms in amorphous In–Ga–Zn oxide (In:Ga:Zn = 1:4:1)", "cell": {"name": "cell 2, site 75", "atoms_with_no_defect": "In12 Ga48 Zn12 O102", "side_Å": 12.82, "film's_density_g/cm³": 5.53}, "charge": "+1", "hydrogen_is": "a hydroxyl", "atoms_within_4_Å_of_the_defect_or_described_below,_by_their_numbers_in_this_cell,_xyz_in_Å": "H 174: 0.00 0.00 0.00; O 97: -0.41 0.87 0.14; O 113: -1.91 -1.48 -0.12; O 75: 0.59 -1.77 -1.54; In 9: 1.17 2.10 -0.67; In 8: -2.26 -0.09 1.41; O 115: 1.83 0.86 -2.17; Ga 27: -0.91 -2.70 -1.05; O 168: 2.54 1.49 0.93; In 6: -2.54 -0.46 -1.85; In 11: 0.62 -0.43 -3.26; O 144: 1.83 -1.90 2.09; O 167: -1.30 -1.02 3.07; O 125: -1.32 0.62 -3.20; Ga 57: 1.61 2.11 2.34; O 119: -2.05 1.77 2.38; O 133: -3.59 0.65 -0.24; O 135: 0.44 3.39 1.41; Ga 58: -1.42 3.15 1.37; Ga 56: 0.30 -1.93 3.19; O 103: 0.74 1.15 3.61; Ga 46: 2.24 -2.56 -1.87; O 163: -0.07 3.40 -1.99; O 127: 3.54 -1.47 -1.12", "nuclei": [{"nucleus": "²H of atom 174", "is": "a hydroxyl's H", "neighbours_(and_how_many_O_each_metal_has)": "nearest O at 0.970 and 2.42 Å; its O has In at 2.16 Å (6 O), In at 2.45 Å (6 O)", "C_Q_MHz": {"r²SCAN": 0.289, "LAK": 0.289, "HSE06": 0.291}, "η": {"r²SCAN": 0.08, "LAK": 0.09, "HSE06": 0.08}}, {"nucleus": "¹⁷O of atom 97", "is": "a hydroxyl's O", "neighbours_(and_how_many_O_each_metal_has)": "In at 2.16 Å (6 O), In at 2.45 Å (6 O); H at 0.970 Å", "from_the_defect_Å": 0.97, "in_the_perfect_film": "Ga at 1.93 Å (5 O), In at 2.11 Å (6 O), In at 2.27 Å (6 O)", "moved_from_there_Å": 0.58, "in_the_perfect_film_in_r²SCAN": {"C_Q_MHz": 4.7, "η": 0.8}, "C_Q_MHz": {"r²SCAN": 6.65, "LAK": -6.61, "HSE06": 6.87}, "η": {"r²SCAN": 0.91, "LAK": 0.94, "HSE06": 0.85}}, {"nucleus": "⁷¹Ga of atom 58", "is": "the most changed metal within 4 Å", "neighbours": "O at 1.82, 1.87, 1.88 and 1.88 Å; nearest metal Ga at 2.87 Å", "from_the_defect_Å": 3.72, "in_the_perfect_film": "O at 1.89, 1.92, 1.93, 1.97 and 2.00 Å; nearest metal Ga at 2.96 Å", "moved_from_there_Å": 0.29, "in_the_perfect_film_in_r²SCAN": {"C_Q_MHz": 11.5, "η": 0.75}, "C_Q_MHz": {"r²SCAN": -10.4, "LAK": -10.6, "HSE06": -11.0}, "η": {"r²SCAN": 0.97, "LAK": 0.95, "HSE06": 0.93}}], "other_atoms_within_4_Å": {"columns": "the atom (and its neighbours), its distance from the defect in Å, C_Q in MHz in the perfect film in r²SCAN, the same here in r²SCAN, LAK and HSE06, and η here in r²SCAN", "rows": ["O 113 (In2Ga) 2.42 5.28 5.16 4.72 5.40 0.39", "O 75 (InGa2) 2.42 4.89 4.36 3.99 4.56 0.14", "In 9 (6 O) 2.50 -147 -124 -122 -129 0.56", "In 8 (6 O) 2.67 -182 -159 -159 -167 0.67", "O 115 (In2Ga) 2.97 4.46 4.44 4.05 4.73 0.58", "Ga 27 (4 O) 3.04 -15.3 -16.5 -16.6 -17.4 0.66", "O 168 (InGaZn) 3.08 5.31 5.25 4.88 5.46 0.58", "In 6 (5 O) 3.18 -202 -191 -188 -202 0.78", "In 11 (6 O) 3.34 154 -137 -135 -146 0.99", "O 144 (Ga2Zn) 3.37 3.95 3.83 3.58 3.92 0.97", "O 167 (InGa2) 3.48 6.39 6.51 6.12 6.73 0.33", "O 125 (In2GaZn) 3.52 -3.52 -3.53 -3.39 -3.69 0.54", "Ga 57 (4 O) 3.53 22.8 27.1 27.3 28.1 0.87", "O 119 (InGaZn) 3.61 2.51 4.49 4.21 4.68 0.49", "O 133 (In2Ga2) 3.65 -2.53 -2.44 -2.48 -2.38 0.53", "O 135 (InGa3) 3.70 4.25 4.01 3.82 4.13 0.44", "Ga 56 (4 O) 3.74 25.6 24.8 24.7 25.3 0.45", "O 103 (Ga2Zn) 3.86 4.93 5.14 4.90 5.25 0.25", "Ga 46 (4 O) 3.88 -17.6 -18.0 -18.1 -19.0 0.68", "O 163 (InGa2Zn) 3.95 2.17 2.29 2.16 2.37 0.26", "O 127 (Ga3) 4.00 5.55 5.55 5.19 5.74 0.50"]}, "run_times": ["r²SCAN ground state, with core levels and field gradients, in VASP, 2 runs (174 to 175 atoms): 631 to 726 s each on 16 vCPUs (AMD EPYC).", "LAK ground state, with core levels and field gradients, in VASP (175 atoms): 868 s on 16 vCPUs (AMD EPYC).", "HSE06 ground state, with core levels and field gradients, in VASP (175 atoms): 3,029 s on 16 vCPUs (Intel Xeon)."]}